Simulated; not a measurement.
{"formula": "BaSnF6", "space_group": "Fm-3m", "property": "refractive index and optical absorption", "method": {"name": "r²SCAN by independent particles, moved to HSE06's gap, without excitons, local fields, phonons or spin–orbit coupling", "program": "dft", "known_error": "In our tests on 54 crystals with direct gaps over 1.2 eV, it missed the refractive index measured below the gap by 3% on average, while Abbe numbers were about a quarter too high, and absorption near the edge was often only half the measured."}, "notes": ["The onsets rest on HSE06's gap, which is too narrow in such halides, and leave out excitons, which lower a real edge and so take back part of that error. In our tests on five, that gap lay from 1.5 eV under the measured edge of absorption to 0.3 above it.", "The remaining notes are on the crystal's structure and ground state.", "The gap of a halide in r²SCAN is typically 25 to 35% too narrow, by our tests."], "caution": "The crystal's structure or ground state is in some doubt; see the notes after the results.", "values": {"refractive_index_at_long_wavelengths": 1.34, "electronic_permittivity": 1.79, "refractive_index_at_589_nm": 1.34, "abbe_number": 86, "onset_of_direct_absorption_at_1_per_μm_eV": 8.74, "onset_above_band_gap_eV": 0.58, "onset_of_direct_absorption_at_10_per_μm_eV": 8.95, "direct_absorption_at_589_nm_per_μm": 0, "efficiency_of_an_ideal_solar_cell_0.5_μm_thick_by_direct_absorption_percent": 0.0}, "structure": {"cell": {"a": 9.119}, "sites": [["Ba", "4a", 0, 0, 0], ["Sn", "4b", 0.5, 0.5, 0.5], ["F", "24e", 0.2837, 0, 0]], "relaxed_in": "r²SCAN", "starting_structure": "a calculated one from the Alexandria database"}, "ground_state": {"method": "r²SCAN", "program": "dft", "energy_above_hull_meV_per_atom": 60, "magnetic_order": "none"}, "notes_on_the_results": {"notes": ["Every transition is moved up by 1.35 eV, which makes the least direct gap 8.17 eV, as in HSE06. That is also its band gap.", "The transition across r²SCAN's least direct gap, at Γ, is forbidden or nearly so: its Kane energy 2|p|²/m is under 0.01 eV. The first transition at that point whose mean Kane energy is 1 eV or more lies 0.58 eV higher.", "Direct absorption that is under 1 per μm, but can still matter in a thick piece, begins at the least direct gap of 8.17 eV.", "Up to 15 eV, the mean ε₂, smoothed by 0.1 eV, has peaks of 2.2 at 9.4 eV, 1.4 at 11.2 eV and 1.8 at 13.4 eV.", "The remaining notes are on the crystal's structure and ground state.", "The crystal lies 60 meV per atom above another structure of this formula, one from the Materials Project in space group R-3."]}, "run_times": {"this_property": ["HSE06 single point with band energies (8 atoms, 3×3×3 k-mesh, bands at 3 k-points): 12 s on 16 vCPUs (AMD EPYC).", "r²SCAN single point with independent-particle optics (8 atoms, 5×5×5 k-mesh, 80 bands, k·p interpolation between the k-points): 29 s on 4 vCPUs (Intel Xeon).", "r²SCAN single point with independent-particle optics (8 atoms, 5×5×5 k-mesh, 1 k-point for the optics, 31 empty bands): 8 s on 4 vCPUs (Intel Xeon).", "Together these used 5.7 vCPU-minutes."]}}